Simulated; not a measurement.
{"formula": "Sc2(SeO3)3·3H2O", "space_group": "R3c", "property": "electronic permittivity and Born charges", "method": {"name": "HSE06 perturbation theory, with the ions held, on the structure from r²SCAN", "program": "dft", "known_error": "In our tests of HSE06 on 19 crystals without moments, the electronic permittivity was typically 2% from the measured one, and at worst 35% too low, but no tested crystal was molecular or hydrogen-bonded."}, "notes": ["The indices and the reflectance, at normal incidence, hold well below the gap and above the vibrations, and the polarisability is by Clausius and Mossotti's relation. A single permittivity is a mean over directions, and the single index and the reflectance follow from the mean electronic permittivity. The principal indices are listed lowest first, and the birefringence is their spread.", "Tensors have x along a and y in the plane of a and b, and a Born tensor is that of the atom at its site's listed position, with a row for each direction of the field. An element's sites are numbered in the structure's order.", "The structure's stability wasn't tested in HSE06.", "The remaining notes are on the crystal's structure and ground state.", "The gap in r²SCAN is typically 20 to 30% too narrow, by our tests."], "structure": {"cell": {"a": 9.664, "c": 20.813}, "sites": [["Sc", "6a", 0, 0, 0], ["Sc", "6a", 0, 0, 0.2358], ["H", "18b", 0.0307, 0.4457, 0.1075], ["H", "18b", 0.1199, 0.2038, 0.3912], ["Se", "18b", 0.1636, 0.3871, 0.2835], ["O", "18b", 0.0641, 0.1955, 0.4311], ["O", "18b", 0.05, 0.2058, 0.7898], ["O", "18b", 0.1845, 0.4694, 0.7187], ["O", "18b", 0.182, 0.4759, 0.8446]], "relaxed_in": "r²SCAN", "starting_structure": "a measured one from the Crystallography Open Database"}, "values": {"electronic_permittivity": 2.84, "refractive_index": 1.69, "principal_refractive_indices": [1.671, 1.671, 1.714], "birefringence": 0.044, "reflectance_below_the_gap": 0.065, "electronic_polarisability_Å3_per_formula_unit": 25.5, "electronic_permittivity_tensor": [[2.79, 0, 0], [0, 2.79, 0], [0, 0, 2.94]], "born_charges_e": [{"site": "Sc1", "mean": 3.84, "tensor": [[3.69, -0.27, 0], [0.27, 3.69, 0], [0, 0, 4.14]]}, {"site": "Sc2", "mean": 4.22, "tensor": [[4.31, -0.62, 0], [0.62, 4.31, 0], [0, 0, 4.04]]}, {"site": "H1", "mean": 0.61, "tensor": [[0.52, 0.25, -0.09], [0.41, 0.99, -0.17], [0.03, 0.02, 0.32]]}, {"site": "H2", "mean": 0.55, "tensor": [[0.39, 0.02, -0.04], [0.07, 0.38, -0.12], [-0.13, 0, 0.88]]}, {"site": "Se", "mean": 2.66, "tensor": [[1.49, -0.06, 0.06], [0.07, 3.5, -0.04], [-0.01, 0.41, 3.0]]}, {"site": "O1", "mean": -1.2, "tensor": [[-0.9, 0.28, -0.02], [0.16, -1.37, 0.27], [0, 0.37, -1.32]]}, {"site": "O2", "mean": -1.9, "tensor": [[-1.3, -0.07, 0.01], [-0.6, -3.03, -0.42], [0.05, -0.65, -1.38]]}, {"site": "O3", "mean": -1.66, "tensor": [[-0.89, 0, -0.05], [0.21, -2.09, 1.06], [-0.45, 0.88, -2.01]]}, {"site": "O4", "mean": -1.74, "tensor": [[-1.07, 0.03, 0.1], [0.31, -1.94, -0.97], [0.62, -0.96, -2.22]]}]}, "ground_state": {"method": "r²SCAN", "program": "dft", "energy_above_hull_meV_per_atom": 0, "magnetic_order": "none"}, "run_times": {"this_property": ["HSE06 single point (46 atoms, 9 k-points): 54 s on 16 vCPUs (Intel Xeon).", "HSE06 DFPT permittivity and Born charges with their ground state (46 atoms, 9 k-points, further k-points of its own for the field's response): 2.7 min on 32 vCPUs (Intel Xeon).", "Together these used 1.7 vCPU-hours."]}}